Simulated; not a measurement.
{"formula": "Mn2RuSi", "space_group": "F-43m", "property": "Bader charges", "method": {"name": "r²SCAN, with Bader's analysis of the density", "program": "our DFT code", "known_error": "In our tests on over 100 crystals, our DFT code's and VASP's mean charges of an element differed by 0.01 e in the median, and by about 0.3 e at most, in perchlorates, where our DFT code's match a calculation with all the electrons."}, "notes": ["Sites are numbered by element in the order of the structure's list, and are given only where an element's atoms differ by 0.05 e or more.", "A Bader charge is not an oxidation state: in a salt it's usually smaller, and in an alloy it also counts how the atoms share the space.", "Our own script averages the atoms' charges, and gives any maximum of the density on a bond between two like atoms of a non-metal or metalloid to those atoms.", "Electrons between the atoms, as in an electride, count as an atom's unless the density has a maximum there.", "The remaining notes are on the crystal's structure and ground state.", "r²SCAN can give a metal moments that are too large, or that the real one lacks, and can choose the wrong order.", "r²SCAN's large moments on Mn made several metals' volumes over 5% too large in our tests."], "caution": "The crystal's structure or ground state is in some doubt; see the notes after the results.", "values": {"mean_charges_e": {"Mn": 0.5, "Ru": -0.94, "Si": -0.07}, "charges_of_unlike_sites_e": {"Mn1": 0.4, "Mn2": 0.61}, "mean_basin_volumes_Å3": {"Mn": 10.5, "Ru": 16.7, "Si": 13.0}}, "structure": {"cell": {"a": 5.88}, "sites": [["Mn", "4a", 0, 0, 0], ["Mn", "4c", 0.25, 0.25, 0.25], ["Ru", "4b", 0.5, 0.5, 0.5], ["Si", "4d", 0.75, 0.75, 0.75]], "relaxed_in": "r²SCAN", "starting_structure": "a calculated one from the Materials Project"}, "ground_state": {"method": "r²SCAN", "program": "our DFT code", "energy_above_hull_meV_per_atom": 58, "magnetic_order": "antiferromagnetic"}, "notes_on_the_results": {"notes": ["The remaining notes are on the crystal's structure and ground state.", "In its magnetic order, a distortion strains the crystal by up to 0.6% and shifts atoms by up to 0.04 Å, which is averaged out in the structure that is given."]}, "run_times": {"this_property": ["Our DFT code, r²SCAN single point with Bader charges (8 atoms, 864 k-points, spin-polarised): 82 s on 4 vCPUs (Intel Xeon)."]}}